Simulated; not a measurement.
{"formula": "MgMn4S8", "space_group": "F-43m", "property": "band gap", "method": {"name": "HSE06, without phonons or spin–orbit coupling", "program": "dft", "known_error": "In our tests HSE06 and r²SCAN disagreed on which magnets are half-metals, as on Co₂MnSi and Co₂FeSi, and we have no test of one spin's gap against measurement."}, "notes": ["HSE06 exaggerates a metal's splitting of the spins, and can make a half-metal of one that really has no such gap, or no moments.", "The calculation keeps the crystal's symmetry, so it could miss a gap that needs orbitals or charges to order, or atoms to pair.", "The remaining notes are on the crystal's structure and ground state.", "Without a U, r²SCAN can turn an insulating sulfide or selenide with moments into a metal, as r²SCAN did GaV₄S₈ in our tests, though most such metals had no gap in HSE06 either.", "r²SCAN can give a metal moments that are too large, or that the real one lacks, and can choose the wrong order."], "caution": "The crystal's structure or ground state is in some doubt; see the notes after the results.", "structure": {"cell": {"a": 10.025}, "sites": [["Mg", "4a", 0, 0, 0], ["Mn", "16e", 0.3807, 0.3807, 0.3807], ["S", "16e", 0.1378, 0.1378, 0.1378], ["S", "16e", 0.617, 0.617, 0.617]], "relaxed_in": "r²SCAN", "starting_structure": "a calculated one from the Materials Project"}, "values": {"band_gap_eV": 0.0, "gap_of_one_spin_eV": 2.51}, "ground_state": {"method": "r²SCAN", "program": "dft", "energy_above_hull_meV_per_atom": 56, "band_gap_eV": 0.0, "magnetic_order": "ferromagnetic"}, "notes_on_the_results": {"notes": ["It is a half-metal in HSE06: the minority spin has a gap of 2.51 eV, with the Fermi level about 1.2 eV above the gap's lower edge.", "In r²SCAN it is a half-metal too.", "The remaining notes are on the crystal's structure and ground state.", "Another structure of this formula, one from the Materials Project in space group R-3m, lies 24 meV per atom below the crystal.", "The Mn ions lie on a symmetry axis and, by a rough count from the net moment, may have their d level partly filled, and no run started from a Jahn–Teller distortion that alternates from ion to ion. So r²SCAN could have missed a gap that needs such a distortion, or an order of the orbitals or charges."]}, "run_times": {"this_property": ["HSE06 single point with band energies, 2 runs (13 atoms, 4×4×4 k-mesh, bands at 1 k-point, spin-polarised): 31 to 45 s each on 16 vCPUs.", "PBEsol+U single point, 6 runs (13 atoms, 2×2×2 k-mesh, spin-polarised): 3 to 4 s each on 4 vCPUs (AMD EPYC), summing to 22 s.", "PBEsol+U search for the lowest filling of the orbitals (13 atoms, 2×2×2 k-mesh, spin-polarised, light settings): 2 s on 4 vCPUs (AMD EPYC).", "Together these used 22 vCPU-minutes."]}}